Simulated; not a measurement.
{"reaction": "Ni(dmap)2 + HF → NiF(dmap) + Hdmap", "what": "Exchange of dmap in bis(1-dimethylamino-2-propoxo)nickel with HF, in the gas", "ligands": {"dmap": "1-dimethylamino-2-propoxo"}, "about": "Each species is calculated as one uncharged molecule in vacuum, in its lowest form found, whatever its form in a real solid, liquid or vapour. Molecules are chosen to fill series, and some have never been made.", "series": ["Exchange of X in NiX2 with HF, in the gas", "Exchange of dmap in Ni(dmap)2 with a co-reactant, in the gas"], "method": {"program": "The DFT code, in Gaussian basis sets, with all electrons and scalar relativity (X2C).", "structures": "Shapes, conformers and spins were searched with the learned potential OrbMol-v2. The lowest few of each spin were then relaxed in PBE0-D3(BJ), which also gave the harmonic vibrations. That used x2c-TZVPPall on C and H, and the energies' basis on other atoms.", "energies": "Single points on those structures, each with a search for lower electronic states, in x2c-TZVPPall (quadruple zeta from K on) with added diffuse functions, and with no counterpoise correction. Open shells are unrestricted, and so is a singlet where that lowers it. Each species has the spin that is lowest in ωB97M-V, which is the main method. ωB97M(2) is a double hybrid. Its second-order term can fail badly for a partly filled d shell, above all in the first row.", "CCSD(T)": "On restricted Hartree–Fock orbitals, in x2c-TZVPPall, plus MP2's change on going to x2c-QZVPPall with added diffuse functions. Hf to Hg instead have cc-pwCVTZ-PP and cc-pwCVQZ-PP, with core potentials. The valence is correlated, with any shells just under it, and the rest is frozen. It isn't extrapolated to a complete basis.", "thermal_terms": "An ideal gas at 1 bar, of rigid rotors with PBE0-D3(BJ)'s unscaled harmonic vibrations. The entropy of modes under about 100 cm⁻¹ is damped by Grimme's formula. Only one conformer counts, so entropies and free energies of floppy molecules are rough. All the methods share these terms, and the spin–orbit shift.", "charges_and_bond_orders": "Intrinsic charges and spin populations come from the DFT code's own form of intrinsic atomic orbitals, and bond orders are Wiberg–Mayer indices in similar orbitals.", "spin_orbit_coupling": "Only degenerate radicals' first-order lowering is counted, from their PBE0 orbitals, or for a free atom from the DFT code's built-in PBE atom."}, "check_against_measurements": "This reaction counts as unchecked, as the check had too few cases like it. On 30 measured exchange enthalpies (nearly all the mean, per ligand, of replacing all of a centre's halides, methyls or hydrides with HF or water), ωB97M-V is off by a mean of 5 kJ/mol (11%), and passes the marks that were set beforehand.", "check_of_the_search": "Of 139 random reactions that were searched again, with 2.5 times the effort and other random starts, 0 of 263 species and 2 of 32 saddles came out over 4 kJ/mol lower. The largest fall in a barrier was 41 kJ/mol (13%). The reaction enthalpies moved by a mean of 0.1 kJ/mol (0.04%). That leaves out 1 whose repeat hadn't ended.", "doubts": ["Some of these results are doubtful; see the notes after them."], "products_less_reactants": {"enthalpy_at_298_K_kJ_per_mol": {"ωB97M-V": 51.9, "PBE0-D3(BJ)": 39.8, "r²SCAN-D4": 59.6, "ωB97M(2)": 113.0, "CCSD(T)": 95.2}, "agreement": "The 5 values agree on its sign. They span 73 kJ/mol, or 141% of ωB97M-V's.", "its_parts_kJ_per_mol": {"ωB97M-V electronic energy": 50.6, "spin–orbit shift": 0.0, "PBE0-D3(BJ) zero-point energy": 2.6, "heating to 298 K": -1.3}, "PBE0-D3(BJ)_entropy_at_298_K_J_per_mol_K": 100, "ωB97M-V_Gibbs_energy_at_1_bar_kJ_per_mol": {"298 K": 22, "500 K": 2, "700 K": -17}, "D3(BJ)_dispersion's_part_of_PBE0's_value_kJ_per_mol": 19.3}, "barrier": {"path": "One step, in the reactant's spin, in which one molecule of the co-reactant binds to the centre, and passes a hydrogen to the leaving ligand's donor atom. No other mechanism was searched, and one may be faster. No saddle in the product's spin was searched, nor the crossing to it, so the real rate may be higher or lower by powers of ten. Any complex of the two reactants isn't calculated here. Where a Lewis acid meets a base such as NH3 or H2O, the barrier from their complex can be higher by 100 kJ/mol or more.", "search": "It's the lowest found in 24 tries with the learned potential OrbMol-v2, refined in PBE0-D3(BJ). Only the potential's own saddle, which lies close by, was followed downhill to both sides.", "check_against_measurements": "This kind of step is unchecked, as the check had no such case. A check on 9 measured activation energies (of β-hydride elimination from alkyls of B, Al and Ga, and of the decay of SiH4, Si2H6 and GeH4) missed its marks, as only 5 gave a saddle in PBE0. With ωB97M-V added for such saddles, 9 of the same cases give one, and ωB97M-V is off by a mean of 10 kJ/mol (6.3%), and most on Si2H6, whose saddle lies under its products. Its changes between like molecules are 83% off, and too few are clear for a verdict.", "notes": ["The saddle lies below the separate reactants, which first bind to each other.", "The saddle is a singlet, and leads to products of that spin or to their complex. Reaching the triplet product needs a change of spin, and a saddle in that spin may lie lower.", "In enthalpy the saddle lies below the separate products, so parting those takes more than this barrier."], "from_the_separate_reactants_to_the_saddle_without_tunnelling": {"enthalpy_at_298_K_kJ_per_mol": {"ωB97M-V": -33.6, "PBE0-D3(BJ)": -36.0, "r²SCAN-D4": -29.3, "ωB97M(2)": 7.9, "CCSD(T)": 4.0}, "agreement": "The 5 values disagree on its sign. They span 44 kJ/mol, or 131% of ωB97M-V's.", "its_parts_kJ_per_mol": {"ωB97M-V electronic energy": -36.7, "spin–orbit shift": 0.0, "PBE0-D3(BJ) zero-point energy": 8.1, "heating to 298 K": -4.9}, "PBE0-D3(BJ)_entropy_at_298_K_J_per_mol_K": -142, "ωB97M-V_Gibbs_energy_at_1_bar_kJ_per_mol": {"298 K": 9, "500 K": 38, "700 K": 68}, "D3(BJ)_dispersion's_part_of_PBE0's_value_kJ_per_mol": -8.0}, "saddle_in_PBE0-D3(BJ)": {"imaginary_wavenumber_cm⁻¹": 124, "breaking": [{"bond": "F–H", "length_Å": 1.39, "order": 0.22}, {"bond": "Ni–O", "length_Å": 2.118, "order": 0.19}], "forming": [{"bond": "O–H", "length_Å": 1.043, "order": 0.61}, {"bond": "Ni–F", "length_Å": 2.145, "order": 0.13}], "moving_hydrogen's_intrinsic_charge_e": 0.38, "centre's_intrinsic_charge_e": 1.13, "atoms_Å": "Ni 0.000 0.000 0.000; O -1.619 -0.645 -0.614; C -2.635 -0.659 0.328; C -3.479 -1.915 0.209; C -2.022 -0.557 1.719; N -0.942 0.444 1.708; C -0.120 0.331 2.912; C -1.473 1.803 1.600; H -3.311 0.205 0.180; H -3.915 -1.973 -0.789; H -2.855 -2.799 0.360; H -4.292 -1.928 0.941; H -2.763 -0.313 2.494; H -1.560 -1.515 1.969; H 0.349 -0.649 2.936; H 0.667 1.084 2.879; H -0.732 0.489 3.808; H -2.077 1.897 0.699; H -0.641 2.504 1.542; H -2.092 2.048 2.472; O 1.638 1.300 0.336; C 2.320 1.479 -0.894; C 3.755 1.901 -0.666; C 2.246 0.190 -1.697; N 0.864 -0.302 -1.791; C 0.847 -1.742 -2.062; C 0.111 0.405 -2.827; H 1.792 2.280 -1.423; H 4.298 1.122 -0.124; H 4.267 2.083 -1.613; H 3.788 2.815 -0.074; H 2.673 0.324 -2.698; H 2.823 -0.570 -1.170; H 1.339 -1.962 -3.017; H -0.189 -2.074 -2.092; H 1.363 -2.253 -1.251; H 0.142 1.479 -2.645; H -0.926 0.076 -2.785; H 0.535 0.201 -3.818; F 1.658 -0.965 0.958; H 1.921 0.383 0.741"}}, "rates": {"method": "Transition-state theory for this one path, with no tunnelling or recrossing, for a free precursor molecule in 100 Pa of the co-reactant. It's capped where the step or its reverse would outrun the collisions of hard spheres 5 Å across. Where the two bind by over about 90 kJ/mol, most of the precursor can be held as their complex, and reacts more slowly than this. No saddle in the product's spin was searched, nor the crossing to it, so the real rate may be higher or lower by powers of ten. It's the forward rate alone, in the high-pressure limit, so a small molecule at a reactor's pressure can be far slower, and a surface far faster. The rates aren't checked against measurements, and an error of 10 kJ/mol changes one 8-fold at 300 °C. The methods share their entropies, whose error can be tenfold too, and isn't in the spread.", "200 °C": {"log10_of_the_rate_per_s": {"ωB97M-V": 6.1, "PBE0-D3(BJ)": 6.5, "r²SCAN-D4": 5.3, "ωB97M(2)": -0.6, "CCSD(T)": 1.4}, "spread_across_methods_in_powers_of_ten": 7.1, "in_ωB97M-V": {"set_by": "the products' parting", "ΔH_kJ_per_mol": 50, "log10_of_the_prefactor_of_exp(−ΔH/RT)_per_s": 11.7}}, "300 °C": {"log10_of_the_rate_per_s": {"ωB97M-V": 5.6, "PBE0-D3(BJ)": 5.8, "r²SCAN-D4": 5.2, "ωB97M(2)": 1.5, "CCSD(T)": 2.2}, "spread_across_methods_in_powers_of_ten": 4.3, "in_ωB97M-V": {"set_by": "the saddle", "ΔH_kJ_per_mol": -36, "log10_of_the_prefactor_of_exp(−ΔH/RT)_per_s": 2.4}}, "400 °C": {"log10_of_the_rate_per_s": {"ωB97M-V": 5.2, "PBE0-D3(BJ)": 5.4, "r²SCAN-D4": 4.8, "ωB97M(2)": 2.0, "CCSD(T)": 2.3}, "spread_across_methods_in_powers_of_ten": 3.4, "in_ωB97M-V": {"set_by": "the saddle", "ΔH_kJ_per_mol": -36, "log10_of_the_prefactor_of_exp(−ΔH/RT)_per_s": 2.4}}}, "species": [{"species": "Ni(dmap)2", "name": "bis(1-dimethylamino-2-propoxo)nickel", "formula": "C10H24N2NiO2", "spin": "singlet", "spins_tried": ["singlet", "triplet"], "electronic_energies_of_other_low_spins_over_this_one_kJ_per_mol": {"triplet": {"ωB97M-V": 16.0, "PBE0-D3(BJ)": 7.5, "r²SCAN-D4": 21.9, "ωB97M(2)": 67.8}}, "starts_relaxed": {"by the learned potential": 66, "by DFT, until clearly higher": 3}, "in_PBE0-D3(BJ)": {"bonds_to_the_centre": [{"ligand": "dmap", "count": 2, "binds": "by 2 of its 2 possible donor atoms", "distances_Å": {"Ni–O": 1.834, "Ni–N": 1.952}, "sum_of_those_bonds'_orders": 0.8, "ligand's_intrinsic_charge_e": -0.48}], "angles_degrees": {"N–Ni–N": [179], "N–Ni–O": [88, 92], "O–Ni–O": [178]}, "centre's_charge_e": {"intrinsic": 0.96, "Bader": 1.0}, "dipole_moment_D": 0.37, "highest_filled_level_eV": -5.26, "orbital_gap_eV": 5.01, "zero_point_energy_kJ_per_mol": 911.9, "entropy_at_298_K_J_per_mol_K": 546, "strongest_harmonic_infrared_bands_[cm⁻¹,km/mol]": [[678, 117], [973, 108], [1182, 196], [2882, 192], [3019, 271]], "atoms_Å": "Ni 0.000 0.000 0.000; O -1.445 -1.045 -0.430; C -2.505 -0.893 0.446; C -3.393 -2.123 0.451; C -1.933 -0.625 1.828; N -0.867 0.388 1.705; C 0.057 0.328 2.838; C -1.423 1.741 1.610; H -3.139 -0.031 0.159; H -3.774 -2.304 -0.555; H -2.815 -2.999 0.756; H -4.245 -2.008 1.127; H -2.683 -0.305 2.564; H -1.464 -1.544 2.185; H 0.470 -0.676 2.913; H 0.870 1.028 2.660; H -0.465 0.574 3.771; H -2.124 1.797 0.780; H -0.604 2.438 1.434; H -1.946 2.006 2.538; O 1.412 1.099 0.401; C 2.229 1.355 -0.687; C 3.633 1.724 -0.244; C 2.240 0.114 -1.564; N 0.851 -0.360 -1.719; C 0.811 -1.776 -2.085; C 0.129 0.417 -2.730; H 1.840 2.201 -1.287; H 4.070 0.904 0.331; H 4.282 1.946 -1.095; H 3.594 2.605 0.398; H 2.704 0.269 -2.546; H 2.790 -0.668 -1.037; H 1.278 -1.932 -3.065; H -0.227 -2.102 -2.101; H 1.347 -2.357 -1.336; H 0.163 1.476 -2.478; H -0.908 0.087 -2.743; H 0.581 0.271 -3.719"}}, {"species": "HF", "name": "hydrogen fluoride", "formula": "HF", "smiles": "F", "spin": "singlet"}, {"species": "NiF(dmap)", "name": "(1-dimethylamino-2-propoxo)fluoronickel", "formula": "C5H12FNNiO", "spin": "triplet", "⟨S²⟩_in_ωB97M-V": 2.007, "spins_tried": ["singlet", "triplet"], "electronic_energies_of_other_low_spins_over_this_one_kJ_per_mol": {"broken-symmetry singlet (a mixture of spins, with ⟨S²⟩ = 0.75 in ωB97M-V)": {"ωB97M-V": 40.1, "PBE0-D3(BJ)": 38.5, "r²SCAN-D4": 38.9, "ωB97M(2)": 23.9}}, "starts_relaxed": {"by the learned potential": 50, "by DFT, until clearly higher": 2}, "in_PBE0-D3(BJ)": {"bonds_to_the_centre": [{"ligand": "F", "count": 1, "distances_Å": {"Ni–F": 1.765}, "bond_order": 0.43, "relaxed_force_constant_N_per_m": 336, "ligand's_intrinsic_charge_e": -0.75}, {"ligand": "dmap", "count": 1, "binds": "by 2 of its 2 possible donor atoms", "distances_Å": {"Ni–O": 1.781, "Ni–N": 2.06}, "sum_of_those_bonds'_orders": 0.88, "ligand's_intrinsic_charge_e": -0.48}], "angles_degrees": {"F–Ni–N": [104], "F–Ni–O": [167], "N–Ni–O": [88]}, "centre's_charge_e": {"intrinsic": 1.23, "Bader": 1.2}, "centre's_intrinsic_spin_population": 1.65, "dipole_moment_D": 4.93, "highest_filled_level_eV": -6.91, "orbital_gap_eV": 5.12, "zero_point_energy_kJ_per_mol": 459.7, "entropy_at_298_K_J_per_mol_K": 441, "strongest_harmonic_infrared_bands_[cm⁻¹,km/mol]": [[708, 166], [1170, 63], [2948, 49], [3018, 124], [3120, 48]], "atoms_Å": "Ni 0.000 0.000 0.000; F 0.946 1.428 -0.425; O -1.257 -1.224 0.307; C -0.859 -2.308 1.090; C -1.576 -3.573 0.665; C 0.655 -2.484 0.983; N 1.319 -1.175 1.060; C 1.371 -0.671 2.431; C 2.658 -1.197 0.482; H -1.119 -2.110 2.143; H -1.281 -4.426 1.281; H -2.653 -3.435 0.756; H -1.349 -3.799 -0.380; H 1.050 -3.168 1.745; H 0.879 -2.902 -0.002; H 1.786 0.336 2.428; H 1.997 -1.317 3.059; H 0.368 -0.635 2.854; H 3.326 -1.849 1.058; H 3.059 -0.184 0.471; H 2.608 -1.560 -0.544"}}, {"species": "Hdmap", "name": "1-dimethylamino-2-propanol", "formula": "C5H13NO", "smiles": "C[C@H](O)CN(C)C", "spin": "singlet"}], "notes_on_the_results": {"doubts": ["ωB97M-V's reaction energy is 43 kJ/mol below CCSD(T)'s 94 (both electronic), so the main value is unsure.", "The reaction energy by ωB97M(2) lies 53 kJ/mol outside the range of ωB97M-V, PBE0-D3(BJ) and r²SCAN-D4. Either side may be wrong, as where one determinant describes a species badly.", "ωB97M-V's barrier is 38 kJ/mol below CCSD(T)'s 1 (both electronic), so the main value is unsure.", "The barrier by ωB97M(2) lies 37 kJ/mol outside the range of ωB97M-V, PBE0-D3(BJ) and r²SCAN-D4. Either side may be wrong, as where one determinant describes a species badly.", "In ωB97M-V the triplet of Ni(dmap)2 is only 16 kJ/mol higher, which is too little to be sure of its spin.", "In ωB97M-V, the saddle is a mixture of spins (⟨S²⟩ is 0.72, against 0.00 for a pure singlet), and its energy isn't corrected for that."]}, "run_times": ["search over shapes, conformers and spins, with the learned potential OrbMol-v2, 4 runs (2 to 39 atoms): 10 to 450 s each on 4 vCPUs (AMD EPYC, Intel Xeon).", "PBE0-D3(BJ) relaxations and vibrations, in the DFT code (39 atoms): 2,002 s on 16 vCPUs (AMD EPYC).", "single points in four functionals, with PBE0's charges and bond orders, in the DFT code, 3 runs (39 to 41 atoms): 428 to 847 s each on 16 vCPUs (AMD EPYC).", "PBE0-D3(BJ) relaxations and vibrations, in the DFT code (2 atoms): 4 s on 4 vCPUs (AMD EPYC).", "single points in four functionals, with PBE0's charges and bond orders, in the DFT code (2 atoms): 9 s on 4 vCPUs (AMD EPYC).", "PBE0-D3(BJ) relaxations and vibrations, in the DFT code, 2 runs (20 to 21 atoms): 37 to 995 s each on 8 vCPUs (AMD EPYC).", "single points in four functionals, with PBE0's charges and bond orders, in the DFT code, 3 runs (20 to 21 atoms): 79 to 670 s each on 8 vCPUs (AMD EPYC).", "CCSD(T) in a triple-zeta basis, and MP2 in a quadruple-zeta one, in the DFT code, 3 runs (21 to 41 atoms): 99 to 386 s each on one H200.", "CCSD(T) in a triple-zeta basis, and MP2 in a quadruple-zeta one, in the DFT code (2 atoms): 3 s on 4 vCPUs (AMD EPYC).", "CCSD(T) in a triple-zeta basis, and MP2 in a quadruple-zeta one, in the DFT code (20 atoms): 149 s on 16 vCPUs (AMD EPYC).", "search for the saddle point, with the learned potential OrbMol-v2 (41 atoms): 2,229 s on 4 vCPUs (AMD EPYC).", "PBE0-D3(BJ) saddle search and vibrations, in the DFT code (41 atoms): 1,272 s on 16 vCPUs (AMD EPYC)."]}